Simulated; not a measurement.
{"subject": "Diffusion of one Os adatom on Al(110)", "series": ["Adatoms on Al(110), in which the adatom changes", "Os adatoms on metals' fcc (110) faces, in which the substrate's metal changes"], "substrate": "The cell has Al₈₄ and one adatom, in 11.28 × 11.97 Å at 90°, and is 24.0 Å high. It was cut from the fcc crystal (a = 3.990 Å in r²SCAN+rVV10), with close-packed rows along x, and its lowest 36 atoms are held. The clean slab was relaxed in each semilocal method, also from one random shake, which found nothing lower by over 0.02 eV. No other reconstruction was tried, whatever the real face does.", "method": {"r²SCAN+rVV10": "Plane-wave PAW in the DFT code, with a cutoff of 570 eV (the middle of a smooth one), 3 × 3 k-points centred on Γ, Gaussian smearing of 0.15 eV extrapolated to zero, and a dipole correction. Sites and saddles were run without spin, unless a test of each found a lower magnetic state. Each site and saddle is converged to 0.03 eV/Å on DFT's own forces, and each saddle's DFT curvature along its path is negative or nearly zero, unless a doubt says otherwise. Forces had an SCF tolerance of 1e-6 eV an atom, which is looser than the default. Each energy had the default, and the program's search for lower electronic states.", "PBEsol": "Converged in the same way at its own lattice constant (+0.6%), with a cutoff of 420 eV. Its points began at r²SCAN+rVV10's, and it had no search of its own for other sites or paths.", "RPBE": "Converged in the same way at its own lattice constant (+1.9%), with a cutoff of 420 eV. Its points began at r²SCAN+rVV10's, and it had no search of its own for other sites or paths.", "search": "The learned potential PET-MAD-S v1.6.0 and then PET-OMAD-S v1.0.0, corrected to this case's 29 r²SCAN+rVV10 points, proposed the structures. From 7 unlike places it found 1 site and traced 4 paths between sites, and 2 exchanges with one surface atom, of which DFT followed the lowest if it came within about 0.6 eV of the hops. Every energy here is DFT's, but which sites a saddle joins, and the stability of each point in other directions, rest on that corrected potential.", "left_out": "The energies have no zero-point or thermal part, and no spin–orbit coupling. The cell is neutral, and the surface has no defects but those named."}, "known_errors": ["Against 87 measured barriers on flat faces, mostly of metals, r²SCAN+rVV10's median error is 26% (0.08 eV), more often too high than too low, which misses our mark of 20%. Between cases that share an adatom or a substrate and differ by over 0.1 eV, it has the right order in 169 of 186 pairs, with a mean error of 47% of the mean difference. The measurements have errors too, and those of different laboratories sometimes differ severalfold. On the 67 that all three have, the median errors are 25% in r²SCAN+rVV10, 26% in PBEsol and 19% in RPBE.", "Against 26 measured adsorption energies of metal atoms, nearly all on metals, r²SCAN+rVV10's median error is 26% (0.53 eV; always guessing the measured median gives 15%), and it binds too strongly in 21. That misses our mark of 10%.", "A harder search from other starts, begun on another potential, was made for 24 random cases of this sort. It changed none of 31 barriers by over 0.03 eV, and 2 more had a value in only one of the searches. Rearranged structures are only met by chance, and it met one over 0.1 eV below the usual search's lowest in 1 of those cases. In one its lowest site was 1.6 eV (20%) higher.", "In 15 random cases on flat metals, two more layers with a finer k-mesh and more vacuum changed barriers by a mean of 0.01 eV (2% of their mean size) and at most 0.03 eV, and adsorption energies by a mean of 0.04 eV (1% or less of their mean size) and at most 0.14 eV. In 1 case the larger cell gave no barrier. In one more the two cells' lowest sites were unlike structures, 2.8 eV apart.", "In 11 random cases on flat metals, a wider cell changed barriers by a mean of 0.01 eV (3% of their mean size) and at most 0.07 eV, and adsorption energies by a mean of 0.04 eV (1% of their mean size) and at most 0.11 eV. In one more the two cells' lowest sites were unlike structures, 1.1 eV apart."], "meanings": "An adsorption energy is from the clean slab and the free atom, and is negative where the atom binds. A barrier for hopping is the highest saddle on the lowest route that was found from the adatom's lowest site to a copy of it, less that site's energy. A structure counts as rearranged, and not as a site, if an atom of the slab has left its place, or if the adatom lies over 2 Å below where it would touch the slab from above (by covalent radii). In an exchange the adatom takes a surface atom's place, and that atom becomes the adatom. Its barrier also counts from the lowest site.", "doubts": ["Some of these results are doubtful; see the notes after them."], "energies_eV": {"barrier for hopping, in the easiest direction": {"r²SCAN+rVV10": 0.334, "PBEsol": 0.387, "RPBE": 0.321}, "barrier for hopping, in any other direction": {"r²SCAN+rVV10": 2.279, "PBEsol": 2.37, "RPBE": 1.853}, "barrier for exchange with a surface atom": {"r²SCAN+rVV10": 0.316, "PBEsol": 0.235, "RPBE": 0.274}, "adsorption energy": {"r²SCAN+rVV10": -7.95, "PBEsol": -8.89, "RPBE": -7.315}, "energy after an exchange, from the adatom's lowest site": {"r²SCAN+rVV10": -1.103}, "adsorption energy in the rearranged structure": {"r²SCAN+rVV10": -9.053}}, "agreement_between_methods": ["The barrier for hopping spans 0.066 eV among these 3 methods, or 19% of their mean size.", "The adsorption energy spans 1.575 eV among these 3 methods, or 20% of their mean size.", "Of the easiest hop and exchange, exchange is lower in PBEsol and RPBE, while the two lie within 0.02 eV in r²SCAN+rVV10.", "They agree on the sign of each energy that more than one of them gives."], "routes_in_r²SCAN+rVV10": {"barrier for hopping, in the easiest direction": "The route runs along the close-packed rows. On the corrected potential the route has 2 moves, of 1.6 and 1.2 Å, and advances by (2.8, 0.0) Å.", "barrier for hopping, in any other direction": "The route runs across the close-packed rows. On the corrected potential the route has 1 move, of 4.0 Å, and advances by (0.0, -4.0) Å. At its highest saddle it is mostly the surface's atoms that move.", "barrier for exchange with a surface atom": "On the corrected potential the Al atom that is pushed out ends 4.2 Å from where the adatom was, across the close-packed rows."}, "sites_and_saddles_in_r²SCAN+rVV10": {"lowest site": {"place": "0.6 Å from a hollow of the trough", "nearest_neighbours_A": "1 Al at 2.33, 2 Al at 2.45, 2 Al at 2.55, 1 Al at 2.57", "height_over_the_clean_slab's_outermost_atom_A": 0.53, "most_displaced_atom_of_the_slab": "Al, by 0.43 Å", "adatom's_Hirshfeld_moment_muB": 0.0, "change_in_the_work_function_eV": 0.14, "atoms_around_the_adatom_A": "Os 0.00 0.00 0.00; Al -0.66 0.00 -2.24; Al 0.94 2.24 -0.33; Al 0.94 -2.24 -0.33; Al -1.90 1.64 -0.42; Al -1.90 -1.64 -0.42; Al 2.09 0.00 -1.49; Al 0.84 2.07 -3.32; Al 0.84 -2.07 -3.32; Al -3.53 0.00 -2.01"}, "saddle of the hop in the easiest direction": {"energy_over_the_lowest_site_eV": 0.334, "place": "a hollow of the trough", "nearest_neighbours_A": "1 Al at 2.36, 4 Al at 2.46", "height_over_the_clean_slab's_outermost_atom_A": 0.88, "most_displaced_atom_of_the_slab": "Al, by 0.22 Å", "adatom's_Bader_charge_e": -3.51, "adatom's_Hirshfeld_moment_muB": 0.0, "change_in_the_work_function_eV": 0.15, "adatom's_rough_share_of_the_motion_along_the_path": 0.28, "atoms_around_the_adatom_A": "Os 0.00 0.00 0.00; Al 0.00 0.00 -2.36; Al -1.46 -1.84 -0.73; Al -1.46 1.84 -0.73; Al 1.46 -1.84 -0.73; Al 1.46 1.84 -0.73; Al -2.88 0.00 -2.29; Al 2.88 0.00 -2.29"}, "saddle of the hop in another direction": {"energy_over_the_lowest_site_eV": 2.279, "nearest_neighbours_A": "2 Al at 2.35, 2 Al at 2.36", "height_over_the_clean_slab's_outermost_atom_A": 1.76, "most_displaced_atom_of_the_slab": "Al, by 2.07 Å, with its neighbours 1 Os at 2.36 Å", "adatom's_Hirshfeld_moment_muB": 0.0, "change_in_the_work_function_eV": 0.04, "adatom's_rough_share_of_the_motion_along_the_path": 0.0, "atoms_around_the_adatom_A": "Os 0.00 0.00 0.00; Al 1.70 -0.01 -1.62; Al -1.70 0.01 -1.62; Al -0.02 -2.15 -0.98; Al 0.02 2.14 -0.98; Al 2.80 2.02 -3.05; Al -2.80 -2.02 -3.05; Al -2.81 2.02 -3.06; Al 2.81 -2.02 -3.06; Al -1.38 0.00 -4.44; Al 1.38 0.00 -4.44"}, "saddle of the exchange": {"energy_over_the_lowest_site_eV": 0.316, "nearest_neighbours_A": "1 Al at 2.33, 1 Al at 2.47, 2 Al at 2.48, 1 Al at 2.54, 1 Al at 2.69", "height_over_the_clean_slab's_outermost_atom_A": 0.08, "most_displaced_atom_of_the_slab": "Al, by 0.95 Å, with its neighbours 1 Os at 2.48, 1 Al at 2.67 Å", "adatom's_Hirshfeld_moment_muB": 0.0, "change_in_the_work_function_eV": 0.14, "adatom's_rough_share_of_the_motion_along_the_path": 0.15, "atoms_around_the_adatom_A": "Os 0.00 0.00 0.00; Al -1.17 -0.48 -1.96; Al 2.03 -0.48 -1.33; Al 0.62 2.37 0.41; Al 0.70 -2.38 0.12; Al -2.15 1.36 -0.14; Al -2.01 -1.78 0.13; Al 0.49 1.53 -2.40; Al 3.31 1.64 -0.04; Al 0.50 -2.51 -2.87; Al -0.98 3.64 -1.44; Al -2.39 1.66 -2.94; Al -3.83 -0.41 -1.52"}, "end of the exchange": {"energy_over_the_lowest_site_eV": -1.103, "nearest_neighbours_A": "1 Al at 2.47, 1 Al at 2.52, 1 Al at 2.54, 1 Al at 2.57, 1 Al at 2.58, 1 Al at 2.61, 1 Al at 2.65, 1 Al at 2.68", "height_over_the_clean_slab's_outermost_atom_A": -0.39, "most_displaced_atom_of_the_slab": "Al, by 2.39 Å, with its neighbours 1 Os at 2.52, 1 Al at 2.64, 1 Al at 2.72 Å", "place": "in the place of the atom that it pushed out", "adatom's_Hirshfeld_moment_muB": 0.0, "change_in_the_work_function_eV": 0.12, "atoms_around_the_adatom_A": "Os 0.00 0.00 0.00; Al -0.04 0.11 -2.46; Al 0.82 -1.80 1.56; Al -1.39 -1.94 -0.86; Al 1.36 2.04 -0.80; Al 1.36 -1.89 -1.10; Al -1.38 2.06 -0.81; Al -2.62 0.05 0.42; Al 2.64 -0.02 0.42; Al 2.82 0.12 -2.43; Al -2.87 0.10 -2.41; Al -0.12 -4.04 0.51; Al -0.03 4.15 0.43"}}, "clean_surface": {"work_function_eV": {"r²SCAN+rVV10": 4.03, "PBEsol": 4.01, "RPBE": 3.91}}, "free_atom": {"moment_muB": {"r²SCAN+rVV10": 4.0, "PBEsol": 4.0, "RPBE": 4.0}}, "notes_on_the_results": {"doubts": ["The search met a structure in which the atom has gone beneath the surface, or displaced or reacted with its atoms, and which is 1.10 eV lower in r²SCAN+rVV10. So any barriers are those of a metastable adatom. In r²SCAN+rVV10 that structure is the exchange's end.", "In r²SCAN+rVV10 a path between sites that is lower than the hop leads down into a rearranged structure, on the corrected potential. It wasn't counted as a hop, so the atom may well sink or react before it hops, and no rates are given."]}, "run_times": ["r²SCAN+rVV10 relaxation of a bulk metal in the DFT code (1 atoms): 7 s on 8 vCPUs (AMD EPYC).", "r²SCAN+rVV10 relaxation of a clean slab (84 atoms): 137 s on 16 vCPUs (AMD EPYC).", "search for sites and paths on the learned potential PET-MAD-S v1.6.0 (85 atoms): 628 s on 8 vCPUs (AMD EPYC).", "r²SCAN+rVV10 single points that steer the search in the DFT code, 8 runs (85 atoms): 10 to 24 s each on one H100.", "search for sites and paths on the learned potential PET-OMAD-S v1.0.0, corrected to the DFT points so far, 4 runs (85 atoms): 224 to 642 s each on 8 vCPUs (AMD EPYC, Intel Xeon).", "r²SCAN+rVV10 points that settle a minimum, and its search for lower states, in the DFT code, 2 runs (85 atoms): 28 to 50 s each on one H100.", "r²SCAN+rVV10 points that settle a saddle, and its search for lower states, in the DFT code, 3 runs (85 atoms): 33 to 45 s each on one H100.", "r²SCAN+rVV10 single point of a clean slab, with the search for lower states, in the DFT code (84 atoms): 17 s on one H100.", "r²SCAN+rVV10 states of a free atom in the DFT code (1 atoms): 363 s on 8 vCPUs (AMD EPYC).", "PBEsol relaxation of a bulk metal in the DFT code (1 atoms): 5 s on 8 vCPUs (AMD EPYC).", "PBEsol relaxation of a clean slab, 2 runs (84 atoms): 12 to 55 s each on 16 vCPUs (AMD EPYC).", "PBEsol single point of a clean slab, with the search for lower states, in the DFT code (84 atoms): 99 s on 16 vCPUs (AMD EPYC).", "PBEsol states of a free atom in the DFT code (1 atoms): 23 s on 8 vCPUs (AMD EPYC).", "PBEsol points that settle a minimum, and its search for lower states, in the DFT code (85 atoms): 20 s on one H100.", "PBEsol points that settle a saddle, and its search for lower states, in the DFT code, 3 runs (85 atoms): 23 to 40 s each on one H100.", "RPBE relaxation of a bulk metal in the DFT code (1 atoms): 6 s on 8 vCPUs (AMD EPYC).", "RPBE relaxation of a clean slab, 2 runs (84 atoms): 13 to 66 s each on 16 vCPUs (AMD EPYC).", "RPBE single point of a clean slab, with the search for lower states, in the DFT code (84 atoms): 122 s on 16 vCPUs (AMD EPYC).", "RPBE states of a free atom in the DFT code (1 atoms): 55 s on 8 vCPUs (AMD EPYC).", "RPBE points that settle a minimum, and its search for lower states, in the DFT code (85 atoms): 21 s on one H100.", "RPBE points that settle a saddle, and its search for lower states, in the DFT code, 3 runs (85 atoms): 25 to 56 s each on one H100."]}